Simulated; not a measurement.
{"material": "amorphous SiO₂/largely crystalline HfO₂ with an oxide layer of 75% Ti and 25% Bi", "family": "dipole layers between amorphous silica and largely crystalline hafnia", "design": {"dopant": "Ti", "codopant": "Bi", "share": 25}, "added_cations_1e14_per_cm2": {"Bi": 1.81, "Ti": 5.44}, "method": "Learned potentials made this structure. NEP89 quenched the two films, and PET-MAD relaxed them, and then, with every mass set to 25 u, melted the middle of the stack at 5000 K, held it at 3200 K for 4.5 ps, cooled it to 1400 K in 9 ps and then to 100 K, and relaxed it. r²SCAN at 500 eV (PAW, Γ point, dipole correction) then relaxed it for up to 12 steps, towards 0.12 eV/Å. Atoms tagged 0 stayed where the potentials put them, and those tagged 2 moved as one body. The undoped stacks' and crystalline oxides' values were calculated beforehand in the DFT code, with the same PAW files. A threshold shift is the vacuum step of a blank, which is the same stack with a layer of HfO₂, less this stack's.", "check_against_measurements": "This method missed its check: for six elements, differences between mean shifts were 0.32 V off, where 0.25 was allowed and predicting no change gives 0.44. That supports a large change's direction, and not its size. The other quantities are unchecked. No measured shift was compared for Bi. Measured with Ti alone, in other stacks: about +0.25 V for 1 nm of its oxide (Maeng et al., Applied Physics Letters 96, 082905, 2010).", "limits": "There is no silicon channel, gate metal or fixed charge, and the layer was put at the interface by hand. The potentials have no explicit long-range electrostatics. PET-MAD's energies favour large dipoles more than r²SCAN's do, so it probably exaggerates differences between layers. The slab's free faces can set its gap. The melt's height is fixed by an assumed volume for each oxide, which the added thickness mostly repeats.", "note": "This is one small glass. Its step scatters from glass to glass by 0.6 to 1.2 V, depending on the layer, so only the mean of many is a prediction. A state's shares are as the DFT code divides it among the atoms, and another division would give other shares.", "zero_of_the_shifts": "The blank only adds HfO₂ to HfO₂, which should shift nothing, yet its vacuum step lies 0.26 ± 0.05 V from that of the stack with no layer, for an unknown cause. So the zero of these shifts is unsure by about that much, and those from the blank were mostly more negative than the measured ones.", "threshold_shift_of_all_cells_V": {"mean": -0.28, "standard_error": 0.057, "cells": 126, "mean_from_the_stack_with_no_layer": -0.018}, "r2SCAN": {"vacuum_step_hafnia_less_silica_eV": -1.928, "slab_gap_eV": 3.009, "highest_filled_state_shares": {"O": 0.9, "Si": 0.03, "Hf": 0.01, "Ti": 0.01, "Bi": 0.06}, "lowest_empty_state_shares": {"O": 0.19, "Si": 0.0, "Hf": 0.03, "Ti": 0.78, "Bi": 0.0}, "threshold_shift_V": 0.302, "largest_force_left_eV_per_angstrom": 0.054, "dopants": {"Bi": {"effective_coordination_number": 3.23, "oxygen_bond_angstrom": 2.139, "share_of_its_oxygens_on_Si": 0.71, "share_of_its_oxygens_on_Hf": 0.29}, "Ti": {"effective_coordination_number": 4.59, "oxygen_bond_angstrom": 1.881, "share_of_its_oxygens_on_Si": 0.22, "share_of_its_oxygens_on_Hf": 0.61}}, "Si_O_Si_bridges": 43, "oxygens_on_one_Si": 10, "O_O_bonds": 0}, "structure_from_the_learned_potentials": {"cell_angstrom": [10.5, 10.5, 29.0], "elements": "O Si O O O O O O O O O O O Si Si Si O O Si Si O O O O Si Si O Si Si O Si O Si O O O O Si O Si Si O O O Si O O O O O Si O O O O O O O Si O Si O Si O O Si Si Si Si O O O O Hf O O O Hf O O O Hf O O Hf O O Hf Hf O O Hf O O O O Hf O O O O Hf Hf O Hf O Hf Hf O Hf O O O Hf O O Hf O O Hf O O O Hf Hf O Hf O O O O Hf Hf O O Hf O O O O O Hf O O Ti Ti Ti Bi O Ti O O O Bi O O O O Ti O Ti O O O O O O", "tags": "10011000111011110011001000001110011011000111110101101001111000011100110012112122211122112221111112212122222121121222112122112111221221122111222111111111111111111111111", "positions_angstrom": [[9.626, 7.806, 12.745], [8.002, 7.991, 6.028], [7.133, 3.147, 7.398], [7.854, 6.599, 9.475], [2.168, 3.017, 14.742], [8.863, 3.274, 5.491], [6.727, 7.056, 5.641], [1.797, 2.548, 8.478], [9.623, 10.251, 12.036], [5.377, 7.021, 14.403], [3.252, 6.897, 10.95], [3.029, 1.208, 6.563], [0.335, 1.257, 10.374], [6.14, 1.368, 10.853], [1.25, 4.118, 14.014], [2.83, 8.289, 11.694], [7.755, 9.486, 5.366], [6.931, 1.698, 5.142], [4.739, 4.143, 11.084], [4.133, 8.0, 14.689], [6.109, 5.636, 7.774], [7.339, 0.576, 7.502], [1.024, 5.904, 10.455], [2.779, 5.827, 8.379], [5.842, 5.8, 6.186], [6.678, 1.872, 8.269], [9.803, 2.257, 7.946], [6.895, 0.259, 5.943], [4.774, 9.285, 9.584], [1.258, 8.654, 11.525], [10.136, 8.784, 11.54], [10.271, 7.116, 8.159], [10.006, 3.238, 6.628], [9.303, 2.364, 12.352], [5.013, 2.544, 10.958], [5.298, 10.439, 5.945], [5.793, 5.194, 10.293], [9.024, 3.793, 13.127], [10.113, 4.796, 7.074], [2.876, 5.554, 6.779], [8.895, 7.682, 8.817], [7.187, 2.019, 9.778], [9.395, 4.968, 12.006], [5.778, 10.445, 10.127], [10.388, 1.191, 11.971], [1.313, 4.124, 12.374], [8.03, 8.326, 7.612], [3.29, 4.378, 10.411], [1.516, 6.285, 6.194], [4.526, 9.451, 15.38], [0.292, 4.691, 11.229], [4.183, 9.732, 8.111], [6.778, 1.064, 12.273], [0.881, 2.665, 5.979], [4.234, 6.1, 6.056], [9.431, 8.539, 10.09], [3.302, 8.297, 13.262], [3.653, 9.325, 10.753], [2.58, 5.774, 9.996], [3.01, 3.944, 6.586], [10.464, 6.344, 6.735], [6.355, 4.455, 5.371], [4.367, 0.51, 7.149], [1.767, 5.544, 14.599], [10.458, 3.717, 10.003], [6.266, 6.342, 9.226], [2.219, 2.569, 6.898], [7.271, 3.165, 5.786], [0.346, 2.386, 9.217], [5.485, 7.794, 9.408], [9.401, 7.14, 5.729], [5.075, 1.674, 8.051], [7.385, 1.908, 20.236], [9.138, 10.042, 23.43], [5.658, 7.273, 18.258], [0.455, 9.899, 20.022], [5.638, 8.579, 22.037], [9.038, 5.806, 19.753], [2.138, 0.802, 21.85], [2.139, 3.327, 22.039], [7.388, 0.836, 23.806], [7.309, 8.637, 18.228], [3.842, 4.589, 19.808], [5.869, 1.794, 18.121], [7.387, 7.46, 22.327], [3.886, 6.087, 23.798], [8.913, 7.07, 18.105], [4.002, 3.079, 18.148], [2.138, 10.044, 23.432], [3.889, 8.894, 23.858], [9.136, 0.796, 21.848], [5.58, 0.545, 19.747], [8.931, 1.82, 18.12], [8.595, 1.293, 14.954], [2.136, 9.598, 18.16], [7.426, 7.159, 20.174], [7.342, 3.184, 18.632], [3.888, 0.836, 23.802], [2.138, 8.577, 22.04], [8.645, 6.677, 15.279], [5.639, 6.053, 21.845], [2.17, 5.632, 19.818], [3.888, 2.212, 22.331], [9.138, 3.322, 22.042], [5.638, 4.796, 23.427], [7.385, 3.646, 23.857], [3.886, 7.463, 22.329], [0.214, 3.049, 18.042], [7.387, 8.894, 23.854], [3.841, 8.394, 18.602], [3.986, 1.912, 20.057], [0.389, 3.643, 23.857], [5.936, 1.201, 14.945], [5.639, 10.045, 23.43], [9.14, 8.573, 22.039], [0.385, 6.084, 23.807], [9.209, 0.509, 19.763], [3.942, 7.15, 20.227], [9.141, 6.046, 21.846], [2.117, 0.621, 19.695], [2.132, 6.051, 21.848], [3.888, 3.646, 23.857], [0.491, 4.621, 16.752], [0.494, 8.384, 18.499], [0.387, 7.457, 22.332], [3.059, 4.645, 17.238], [5.65, 5.798, 19.688], [3.829, 9.872, 20.034], [0.388, 8.893, 23.858], [7.387, 6.087, 23.798], [3.859, 1.47, 16.708], [2.138, 4.795, 23.43], [7.387, 2.209, 22.332], [0.295, 7.168, 20.142], [5.741, 4.341, 18.167], [0.388, 2.208, 22.331], [5.638, 3.328, 22.036], [0.305, 1.454, 16.54], [8.838, 4.49, 17.964], [0.442, 4.63, 19.524], [5.64, 0.802, 21.85], [9.138, 4.794, 23.431], [0.386, 0.834, 23.802], [0.232, 1.925, 20.102], [8.975, 8.285, 14.379], [7.258, 0.577, 13.94], [9.184, 0.354, 16.377], [6.493, 5.889, 12.991], [1.093, 1.154, 13.012], [5.247, 0.339, 16.374], [10.133, 3.934, 14.323], [7.386, 10.026, 16.704], [0.471, 7.143, 16.69], [1.869, 1.012, 15.024], [7.51, 9.239, 13.978], [4.879, 4.64, 12.61], [9.386, 9.631, 18.127], [7.533, 4.085, 13.633], [9.601, 5.928, 16.652], [3.241, 7.358, 15.911], [2.108, 5.933, 16.355], [7.36, 9.893, 19.771], [9.945, 9.48, 15.386], [5.348, 9.732, 18.076], [2.247, 6.997, 18.36], [2.061, 2.31, 18.447], [7.391, 4.613, 20.092]]}, "structure_after_r2SCAN": {"cell_angstrom": [10.5, 10.5, 29.0], "elements": "O Si O O O O O O O O O O O Si Si Si O O Si Si O O O O Si Si O Si Si O Si O Si O O O O Si O Si Si O O O Si O O O O O Si O O O O O O O Si O Si O Si O O Si Si Si Si O O O O Hf O O O Hf O O O Hf O O Hf O O Hf Hf O O Hf O O O O Hf O O O O Hf Hf O Hf O Hf Hf O Hf O O O Hf O O Hf O O Hf O O O Hf Hf O Hf O O O O Hf Hf O O Hf O O O O O Hf O O Ti Ti Ti Bi O Ti O O O Bi O O O O Ti O Ti O O O O O O", "tags": "10011000111011110011001000001110011011000111110101101001111000011100110012112122211122112221111112212122222121121222112122112111221221122111222111111111111111111111111", "positions_angstrom": [[9.643, 7.718, 12.554], [8.002, 7.991, 6.028], [7.133, 3.147, 7.398], [7.856, 6.601, 9.489], [1.95, 2.903, 14.735], [8.863, 3.274, 5.491], [6.727, 7.056, 5.641], [1.797, 2.548, 8.478], [9.571, 10.224, 12.014], [5.184, 6.866, 14.412], [3.219, 6.877, 10.883], [3.029, 1.208, 6.563], [0.275, 1.222, 10.319], [6.112, 1.358, 10.812], [1.138, 4.029, 13.934], [2.774, 8.254, 11.616], [7.755, 9.486, 5.366], [6.931, 1.698, 5.142], [4.693, 4.12, 11.055], [3.962, 7.882, 14.605], [6.109, 5.636, 7.774], [7.339, 0.576, 7.502], [0.988, 5.884, 10.442], [2.779, 5.827, 8.379], [5.842, 5.8, 6.186], [6.678, 1.872, 8.269], [9.803, 2.257, 7.946], [6.895, 0.259, 5.943], [4.777, 9.265, 9.573], [1.238, 8.701, 11.383], [10.123, 8.803, 11.443], [10.271, 7.116, 8.159], [10.006, 3.238, 6.628], [9.25, 2.365, 12.274], [4.986, 2.524, 10.932], [5.298, 10.439, 5.945], [5.76, 5.184, 10.288], [8.908, 3.783, 13.008], [10.113, 4.796, 7.074], [2.876, 5.554, 6.779], [8.895, 7.682, 8.817], [7.181, 2.022, 9.776], [9.299, 4.955, 11.904], [5.774, 10.432, 10.1], [10.308, 1.176, 11.899], [1.201, 4.034, 12.308], [8.03, 8.326, 7.612], [3.24, 4.338, 10.39], [1.516, 6.285, 6.194], [4.368, 9.386, 15.108], [0.216, 4.672, 11.169], [4.183, 9.732, 8.111], [6.766, 1.026, 12.218], [0.881, 2.665, 5.979], [4.234, 6.1, 6.056], [9.405, 8.633, 10.007], [3.112, 8.147, 13.208], [3.679, 9.299, 10.771], [2.54, 5.734, 9.973], [3.01, 3.944, 6.586], [10.464, 6.344, 6.735], [6.355, 4.455, 5.371], [4.367, 0.51, 7.149], [1.763, 5.443, 14.463], [10.419, 3.706, 9.943], [6.268, 6.332, 9.228], [2.219, 2.569, 6.898], [7.271, 3.165, 5.786], [0.341, 2.369, 9.192], [5.488, 7.783, 9.405], [9.401, 7.14, 5.729], [5.075, 1.674, 8.051], [7.106, 1.658, 19.849], [8.844, 9.778, 23.028], [5.401, 7.026, 17.85], [0.169, 9.691, 19.629], [5.344, 8.315, 21.635], [8.807, 5.574, 19.359], [1.844, 0.538, 21.448], [1.845, 3.063, 21.636], [7.094, 0.572, 23.404], [7.015, 8.406, 17.826], [3.684, 4.273, 19.642], [5.61, 1.536, 17.78], [7.093, 7.196, 21.925], [3.592, 5.822, 23.396], [8.629, 6.804, 17.673], [3.747, 2.857, 17.909], [1.844, 9.78, 23.03], [3.595, 8.63, 23.456], [8.842, 0.532, 21.445], [5.297, 0.253, 19.382], [8.627, 1.571, 17.752], [8.413, 1.164, 14.687], [1.823, 9.412, 17.742], [7.141, 6.923, 19.76], [7.076, 2.963, 18.261], [3.594, 0.572, 23.4], [1.844, 8.313, 21.637], [8.384, 6.525, 14.898], [5.345, 5.789, 21.443], [2.016, 5.31, 19.393], [3.594, 1.947, 21.929], [8.844, 3.058, 21.64], [5.344, 4.531, 23.025], [7.091, 3.382, 23.455], [3.592, 7.198, 21.926], [-0.068, 2.839, 17.777], [7.093, 8.63, 23.451], [3.551, 8.125, 18.099], [3.724, 1.641, 19.685], [0.095, 3.379, 23.455], [5.705, 1.173, 14.732], [5.345, 9.781, 23.028], [8.846, 8.309, 21.637], [0.091, 5.82, 23.405], [8.887, 0.267, 19.389], [3.659, 6.869, 19.768], [8.847, 5.782, 21.444], [1.85, 0.36, 19.283], [1.838, 5.786, 21.446], [3.594, 3.381, 23.454], [0.344, 4.529, 16.573], [0.184, 8.192, 18.145], [0.093, 7.193, 21.93], [2.742, 4.618, 17.337], [5.402, 5.569, 19.303], [3.532, 9.614, 19.59], [0.094, 8.629, 23.456], [7.093, 5.823, 23.396], [3.572, 1.318, 16.458], [1.844, 4.53, 23.028], [7.093, 1.945, 21.93], [-0.116, 6.998, 19.764], [5.463, 4.1, 17.793], [0.094, 1.944, 21.929], [5.344, 3.064, 21.634], [0.088, 1.283, 16.311], [8.612, 4.217, 17.576], [0.171, 4.423, 19.257], [5.346, 0.538, 21.448], [8.844, 4.53, 23.028], [0.092, 0.57, 23.4], [-0.098, 1.708, 19.697], [8.843, 8.16, 14.114], [7.04, 0.357, 13.841], [8.972, 0.2, 16.106], [6.384, 5.868, 12.963], [1.044, 1.149, 12.897], [5.057, 0.264, 16.125], [9.99, 4.009, 14.243], [7.124, 9.89, 16.291], [0.193, 6.981, 16.253], [1.728, 0.854, 14.889], [7.344, 9.011, 13.65], [4.782, 4.61, 12.582], [9.043, 9.39, 17.777], [7.42, 4.049, 13.528], [9.361, 5.705, 16.239], [3.097, 7.359, 15.934], [1.842, 5.834, 16.227], [7.066, 9.633, 19.397], [9.785, 9.343, 15.159], [5.115, 9.476, 17.707], [1.84, 6.848, 18.084], [1.801, 2.162, 18.172], [7.14, 4.373, 19.702]]}, "run_times": ["melt and quench of 2 cells with the learned potential PET-MAD, 64 runs (167 atoms): 2,158 to 6,281 s each on 4 vCPUs (AMD EPYC, Intel Xeon).", "r²SCAN relaxation, 128 runs (167 atoms): 103 to 1,185 s each on 16 vCPUs (AMD EPYC, Intel Xeon).", "HSE06 single point, 4 runs (167 atoms): 488 to 725 s each on 16 vCPUs (AMD EPYC, Intel Xeon)."]}